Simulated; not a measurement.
{"title": "Next cycle's ligand exchange, on β-Si₃N₄(0001) with 6.0 NH₂ and 6.0 NH per nm²: first AlMe₃ monomer binds at N–H and loses Me as CH₄; then NH₃ replaces the grafted group's Me with NH₂, releasing CH₄ (twice); and in this step SiH₂Cl₂ binds at the grafted group's N–H and loses Cl as HCl", "sort": "next cycle's ligand exchange", "process": "Steps of this sort occur in a precursor's half-cycle of atomic layer deposition. These molecules and this surface are one of many combinations that were calculated for comparison, and need not be a working process.", "equation": "Al–N–H* + SiH₂Cl₂ → Al–N–SiH₂Cl* + HCl", "notation": "A star marks what is bound to the surface. The atoms before a grafted atom count the surface's hydrogens that its ligands have taken, and it may be bonded to more. Me is methyl.", "surface": "β-Si₃N₄(0001) with 6.0 NH₂ and 6.0 NH per nm², carrying the product of N–H* + AlMe₃ → N–AlMe₂* + CH₄, and then of N–AlMe₂* + NH₃ → N–AlMe(NH₂)* + CH₄, and then of N–AlMe(NH₂)* + NH₃ → N–Al(NH₂)₂* + CH₄. Its Al atom is bonded to one N and two NH₂ of the face's own", "molecules": ["AlMe₃, trimethylaluminium (TMA)", "NH₃, ammonia", "SiH₂Cl₂, dichlorosilane (DCS)", "HCl, hydrogen chloride"], "series": [{"series": "on β-Si₃N₄(0001) with 6.0 NH₂ and 6.0 NH per nm²: first AlMe₃ monomer binds at N–H and loses Me as CH₄; then NH₃ replaces the grafted group's Me with NH₂, releasing CH₄ (twice); and in this step SiH₂L₂ binds at the grafted group's N–H and loses L as HL", "what_changes": "the ligand L", "here": "Cl"}, {"series": "on β-Si₃N₄(0001) with 6.0 NH₂ and 6.0 NH per nm²: first AlMe₃ monomer binds at N–H and loses Me as CH₄; then NH₃ replaces the grafted group's Me with NH₂, releasing CH₄ (twice); and in this step a precursor of Si binds at the grafted group's N–H and loses Cl as HCl", "what_changes": "the rest of the precursor", "here": "SiH₂Cl₂"}, {"series": "on β-Si₃N₄(0001) with 6.0 NH₂ and 6.0 NH per nm², at a grafted M–NH₂: SiH₂Cl₂ binds at N–H and loses Cl as HCl", "what_changes": "the hydroxide or amide that is grafted beneath", "here": "Al(NH₂)₂"}], "method": {"slab": "The slab was cut from the bulk crystal, with five atomic planes. Its lowest layers are held at the bulk's places, and their cut bonds are capped with H. Its top was annealed with the learned potential PET-MAD-S 1.6, and r²SCAN+rVV10 then chose among several forms. The cell has r²SCAN+rVV10's own lattice constants. The crystal's own narrow channels run straight through the slab, to its held back. For this record DFT relaxed all but the 60 held atoms of the slab's 165 (AlSi₄₅N₇₁H₄₈), in a periodic cell of 13.16 by 13.16 Å at 120° (1.50 nm²) that is 25 Å high. Any DFT that went into making the slab beforehand, as for its lattice constants, was done in our DFT code, another plane-wave PAW code.", "dft": "Plane-wave PAW DFT in VASP 6.6.1, with a cutoff of 500 eV, the Γ point alone, Gaussian smearing of 0.01 eV and a dipole correction. Each gas is one molecule in a box, at the same cutoff. The PAW datasets are VASP's Al, Cl_h, H_GW, N_GW_new and Si, whose projectors are applied in real space on slabs. Structures were converged on r²SCAN+rVV10's own forces, to 0.03 eV/Å unless a doubt says otherwise, by our optimiser, in which a learned potential only chooses the next point. Each energy is then a single point from a fresh start, with its total moment held at a whole number. Where a closed shell on a slab had orbitals that polarise easily, or a narrow gap, a start with opposed moments was tried too, and a triplet if that won, if the gap was narrow or, in r²SCAN+rVV10, if one atom had filled and empty levels close together. A molecule with a small gap was tried at other total moments. Other methods began from r²SCAN+rVV10's moments, and on a slab kept an open shell's total. The lowest state is given, and that search can miss a lower one. The values in HSE06-D3(BJ), rev-vdW-DF2 and RPBE are such single points on r²SCAN+rVV10's structures, and not those methods' own minima or saddles. RPBE has no dispersion term, so can put a state that dispersion binds, as it does a large adsorbed molecule, far too high. Short launches in RPBE start each run, seed its spins, and print the charges of r²SCAN+rVV10's orbitals, which they then hold still. Their energies and forces, of which VASP can warn, aren't used.", "search": "Paths were searched with the potential PET-MAD (PET-MAD-S 1.6, learned from r²SCAN without spin), with D3(BJ) added. From 14 choices of reacting atoms it relaxed 224 poses with the bonds half made, tried to climb from 32 of them to saddles, and drove the bonds from 20 other starts, and found 25 paths, repeats included. The choices were of these sorts: at an NH₂ bonded to one Al, with that group's own hydrogen; at an NH₂ bonded to one Al, with the proton brought to an NH₂ bonded to one Si; at an NH₂ bonded to one Al, with the proton brought to an NH bonded to two Si; at an NH₂ bonded to one Al, with the proton brought to an NH₂ bonded to one Al. A second learned potential made 178 further searches for saddles and relaxed 200 poses of the adsorbed gas. 4 of the lowest paths were then tried in DFT. The record gives one that runs downhill from the gas if there is one, and otherwise the lowest, preferring those without side reactions. Each saddle has a negative curvature in DFT, and was followed down on both sides. A lower path, or another reaction altogether, may exist. Any barrier between the gas and the path's start wasn't searched for in DFT.", "zero_point_terms": "They are harmonic, from the vibrations of 13 atoms at and around the reacting bonds, with all the others held. Each is for r²SCAN+rVV10's own states, and needn't suit a method whose value is between others. DFT's are from central differences of 0.03 Å, which soften the turning of an X–H, so that a free H₂'s or HF's reads up to about 200i cm⁻¹. "}, "known_errors": ["This sort of step missed our check against measurements. Against 4 measured apparent activation energies, of silanes with silica's OH and of water with Al–CH₃, with zero-point terms added, r²SCAN+rVV10 was off by 0.27 eV on average (31% of their mean size), and too low in 2. On the same structures the error was 0.26 eV (30%) in HSE06-D3(BJ), 0.28 eV (33%) in rev-vdW-DF2, 0.48 eV (56%) in RPBE. Of 5 differences over 0.3 eV between those cases, r²SCAN+rVV10 had the right sign in 3, and was off by 0.45 eV (55%) on average. One reference was measured in supercritical CO₂, and one is our slope through two measured rates. No barrier of a metal precursor, or on a nitride, was checked. As a rough test of energies, one molecule's ligand exchanges in r²SCAN+rVV10 released this share of a whole cycle's measured heat, which includes the film's condensation: 72% for Al₂O₃. These checks, and any counts of repeated searches, are from calculations in our DFT code, another code. On our DFT code's structures for 81 cases, VASP's barriers and energies differed from that code's by a mean 0.016 eV in r²SCAN+rVV10 (1.4% of their mean size), by 0.009 eV or less in HSE06-D3(BJ) and RPBE (under 1%), and by 0.031 eV in rev-vdW-DF2 (3%). In the 38 quickest of 64 cases that were repeated whole, r²SCAN+rVV10's values differed by a median 0.013 eV (1%). But three of those searches ended with another path or site, and had values up to fourfold, or 1.5 eV, apart.", "In 97 random steps of this kind, searched with one potential, a second search with twice the tries found a path more than 0.1 eV lower, or one with no barrier, in 16, where barriers averaged 0.9 eV. Three slower ones hadn't ended, and neither search can find a mechanism that wasn't among its routes.", "In our DFT code, a finer k-mesh moved barriers and reaction energies by under 0.01 eV on average (under 1%), and by 0.17 eV at most.", "Energies are electronic ones, extrapolated to no smearing, with no zero-point, thermal or entropy terms and no spin–orbit coupling. They hold for this slab and coverage, and the slab's size wasn't varied for this case."], "reacting_bonds": {"site_and_mechanism": "at an NH₂ bonded to one Al, with the proton brought to an NH₂ bonded to one Si (as the search began, since a pair that it drew together doesn't meet on the path)", "bonds_to_form": ["Si166–N162"], "bonds_to_break": ["N162–H165", "Si166–Cl170"], "pairs_that_the_search_drew_together": ["H165–Cl170", "H165–N142"]}, "outcome": "One saddle was found on the path. The path's largest rise is from the adsorbed complex to the products apart.", "values": [{"quantity": "barrier", "definition": "The energy of the saddle less that of the adsorbed complex. The path itself starts 0.08 eV above the latter, and no barrier between those two was calculated.", "eV": {"r²SCAN+rVV10": 0.46, "HSE06-D3(BJ)": 0.48, "rev-vdW-DF2": 0.47, "RPBE": 0.43}, "agreement": "The slab's 3 methods with dispersion span 0.02 eV, or 4% of r²SCAN+rVV10's value.", "zero_point_term_to_add_eV": {"r²SCAN+rVV10": -0.03}}, {"quantity": "saddle's energy from the gas", "definition": "The energy of the saddle less that of the reactants apart. It's negative where the saddle lies below the gas's level.", "eV": {"r²SCAN+rVV10": -0.91, "HSE06-D3(BJ)": -1.0, "rev-vdW-DF2": -0.82, "RPBE": -0.08}, "agreement": "The slab's 3 methods with dispersion agree on the sign, and span 0.18 eV, or 20% of r²SCAN+rVV10's value. RPBE, without dispersion, has the same sign as r²SCAN+rVV10.", "zero_point_term_to_add_eV": {"r²SCAN+rVV10": 0.06}}, {"quantity": "reverse barrier", "definition": "The energy of the saddle less that of the path's end.", "eV": {"r²SCAN+rVV10": 0.04, "HSE06-D3(BJ)": 0.04, "rev-vdW-DF2": 0.03, "RPBE": 0.06}, "agreement": "The slab's 3 methods with dispersion span 0.01 eV.", "zero_point_term_to_add_eV": {"r²SCAN+rVV10": -0.01}}, {"quantity": "largest rise", "definition": "Each method's own largest rise from one state to a later one, between the reactants and the products, among the states that it calculated. In r²SCAN+rVV10 it's from the adsorbed complex to the products apart.", "eV": {"r²SCAN+rVV10": 1.25, "HSE06-D3(BJ)": 1.29, "rev-vdW-DF2": 1.19, "RPBE": 0.69}, "agreement": "The slab's 3 methods with dispersion span 0.10 eV, or 8% of r²SCAN+rVV10's value.", "zero_point_term_to_add_eV": {"r²SCAN+rVV10": -0.2}}, {"quantity": "adsorption energy", "definition": "The energy of the adsorbed complex less that of the reactants apart. It's negative where the gas binds. In that state N162–Si166 formed already, though none of the step's bonds has parted. Only places near the reacting sites were searched.", "eV": {"r²SCAN+rVV10": -1.37, "HSE06-D3(BJ)": -1.48, "rev-vdW-DF2": -1.29, "RPBE": -0.51}, "agreement": "The slab's 3 methods with dispersion agree on the sign, and span 0.19 eV, or 14% of r²SCAN+rVV10's value. RPBE, without dispersion, has the same sign as r²SCAN+rVV10.", "zero_point_term_to_add_eV": {"r²SCAN+rVV10": 0.09}}, {"quantity": "reaction energy", "definition": "The energy of the products apart less that of the reactants apart. It's negative where the step releases energy. The surface after was relaxed from this path's end, and may not be in its lowest form.", "eV": {"r²SCAN+rVV10": -0.12, "HSE06-D3(BJ)": -0.19, "rev-vdW-DF2": -0.1, "RPBE": 0.17}, "agreement": "The slab's 3 methods with dispersion agree on the sign, and span 0.09 eV, or 75% of r²SCAN+rVV10's value. RPBE, without dispersion, has the opposite sign to r²SCAN+rVV10.", "zero_point_term_to_add_eV": {"r²SCAN+rVV10": -0.12}}, {"quantity": "reaction energy before anything leaves", "definition": "The energy of the path's end less that of the reactants apart. At the path's end the acid is a salt, with its proton on N142, 4.4 Å from the halide.", "eV": {"r²SCAN+rVV10": -0.95, "HSE06-D3(BJ)": -1.04, "rev-vdW-DF2": -0.85, "RPBE": -0.13}, "agreement": "The slab's 3 methods with dispersion agree on the sign, and span 0.19 eV, or 20% of r²SCAN+rVV10's value. RPBE, without dispersion, has the same sign as r²SCAN+rVV10.", "zero_point_term_to_add_eV": {"r²SCAN+rVV10": 0.06}}, {"quantity": "desorption energy of what leaves", "definition": "The energy of the products apart less that of the path's end. It includes the surface's relaxation afterwards, and no barrier to it was searched for. At the path's end the acid is a salt, with its proton on N142, 4.4 Å from the halide.", "eV": {"HSE06-D3(BJ)": 0.85, "rev-vdW-DF2": 0.75, "RPBE": 0.31}, "zero_point_term_to_add_eV": {"r²SCAN+rVV10": -0.18}}], "rate_constants": {"about": "log₁₀ of rates in s⁻¹ over one saddle at one site, by harmonic transition-state theory. Each takes its method's energies, and r²SCAN+rVV10's quantum vibrations of the atoms that the zero-point terms cover, with those under 50 cm⁻¹ raised to that. The spread is that of the methods with dispersion. It isn't the whole error, since tunnelling, other paths, anharmonic motion and the other atoms' entropy are left out. None is given where a barrier is too low for the theory, or from a molecule that the method binds by under 3kT. They haven't been checked against measurements, and aren't rates of growth or etching.", "tables": [{"of": "From the adsorbed complex over the saddle. The molecule can desorb instead, so this doesn't rank gases by how readily they react. The products lie above this saddle, so the whole step can be far slower.", "rates": [{"celsius": 100, "log10_per_second": {"r²SCAN+rVV10": 6.3, "HSE06-D3(BJ)": 6.0, "rev-vdW-DF2": 6.2, "RPBE": 6.6}, "spread_in_decades": 0.3}, {"celsius": 200, "log10_per_second": {"r²SCAN+rVV10": 7.5, "HSE06-D3(BJ)": 7.3, "rev-vdW-DF2": 7.4, "RPBE": 7.8}, "spread_in_decades": 0.2}, {"celsius": 300, "log10_per_second": {"r²SCAN+rVV10": 8.3, "HSE06-D3(BJ)": 8.1, "rev-vdW-DF2": 8.2, "RPBE": 8.5}, "spread_in_decades": 0.2}, {"celsius": 400, "log10_per_second": {"r²SCAN+rVV10": 8.8, "HSE06-D3(BJ)": 8.6, "rev-vdW-DF2": 8.7, "RPBE": 9.0}, "spread_in_decades": 0.2}]}, {"of": "Backwards from the path's end over the saddle. The molecule can desorb instead, so this doesn't rank gases by how readily they react.", "rates": [{"celsius": 100, "log10_per_second": {"r²SCAN+rVV10": null, "HSE06-D3(BJ)": 11.7, "rev-vdW-DF2": null, "RPBE": 11.5}}, {"celsius": 200, "log10_per_second": {"r²SCAN+rVV10": null, "HSE06-D3(BJ)": 11.8, "rev-vdW-DF2": null, "RPBE": 11.6}}, {"celsius": 300, "log10_per_second": {"r²SCAN+rVV10": null, "HSE06-D3(BJ)": 11.8, "rev-vdW-DF2": null, "RPBE": null}}, {"celsius": 400, "log10_per_second": {"r²SCAN+rVV10": null, "HSE06-D3(BJ)": 11.9, "rev-vdW-DF2": null, "RPBE": null}}]}]}, "notes": ["A separate search over sites and conformers found no product of this equation alone that lies more than 0.05 eV below this path's.", "HSE06-D3(BJ)'s exact exchange is on VASP's coarser grid (PRECFOCK = Fast). "], "states": {"about": "All of these are r²SCAN+rVV10's, unless a key names another method. An atom's number is its place in the cell, and a bonded neighbour is any atom within about 1.3 times the sum of the covalent radii, which at a saddle can be a mere contact. Energies count from the surface before the step, with any arriving gas far away. An imaginary wavenumber is from DFT's curvature along a direction that the optimiser's model gave, so its size is roughly a lower limit. Stiff vibrations are the harmonic ones above 1300 cm⁻¹, of the atoms around the reacting bonds alone. A slab's gap and edges are those of the whole thin slab at its k-points, surface states and underside included, so they aren't the material's own. Where a molecule has no bound empty level, its LUMO is a state of its box. The dipole is the whole cell's, and is positive where its positive end is on top. Bader's charges are from VASP's smooth valence density, in basins that critic2 found, and in tests lay up to 0.23 e from those of our DFT code (about 6% of Si's, and 10% of H's). ", "in_order": [{"state": "the surface before the step", "is": "a minimum", "lengths_Å": {"N162–H165": 1.01, "H165–N142": 3.93}, "stiff_vibrations_per_cm": [1536, 1577, 3467, 3491, 3575, 3578], "bonded_neighbours_Å": {"N142": "H163 1.01, H145 1.01, Si89 1.73", "N162": "H164 1.01, H165 1.01, Al157 1.85", "H165": "N162 1.01"}, "bader_charges_e": {"N142": -1.69, "N162": -1.58, "H165": 0.38}, "gap_eV": {"r²SCAN+rVV10": 3.64, "HSE06-D3(BJ)": 4.17}, "band_edges_from_the_vacuum_eV": {"r²SCAN+rVV10": {"highest_filled": -4.43, "lowest_empty": -0.8}, "HSE06-D3(BJ)": {"highest_filled": -5.02, "lowest_empty": -0.85}}, "dipole_e_Å": 0.59}, {"state": "the arriving gas", "is": "a molecule of SiH₂Cl₂", "lengths_Å": {"Si166–Cl170": 2.04}, "stiff_vibrations_per_cm": [2263, 2276], "bonded_neighbours_Å": {"Si166": "H167 1.47, H168 1.47, Cl169 2.04, Cl170 2.04", "Cl170": "Si166 2.04"}, "bader_charges_e": {"Si166": 2.75, "Cl170": -0.75}, "homo_lumo_gap_eV": {"r²SCAN+rVV10": 7.39, "HSE06-D3(BJ)": 8.03}}, {"state": "the adsorbed complex", "is": "a minimum off the path, the lowest that was found with the gas whole, which may lie at another site", "energy_eV": -1.37, "lengths_Å": {"Si166–Cl170": 2.38, "Si166–N162": 1.8, "Si166–H164": 2.27}, "stiff_vibrations_per_cm": [1518, 1572, 2248, 2295, 3139, 3461, 3492, 3596], "bonded_neighbours_Å": {"N162": "H164 1.02, H165 1.04, Si166 1.80, Al157 1.99", "H164": "N162 1.02", "Si166": "H167 1.47, H168 1.47, N162 1.80, Cl169 2.23, Cl170 2.38", "Cl170": "Si166 2.38"}, "bader_charges_e": {"N162": -1.77, "H164": 0.45, "Si166": 2.75, "Cl170": -0.78, "sum over the atoms from the gas": -0.08}, "gap_eV": {"r²SCAN+rVV10": 4.09, "HSE06-D3(BJ)": 4.76}, "dipole_e_Å": -0.5}, {"state": "the path's start", "is": "a minimum", "energy_eV": -1.29, "lengths_Å": {"Si166–N162": 1.8, "N162–H165": 1.04, "Si166–Cl170": 2.38, "H165–Cl170": 2.74, "H165–N142": 1.82}}, {"state": "the saddle", "is": "a saddle", "energy_eV": -0.91, "lengths_Å": {"Si166–N162": 1.73, "N162–H165": 1.61, "Si166–Cl170": 2.99, "H165–Cl170": 3.56, "H165–N142": 1.1}, "angles_deg": {"H165–N162–Si166": 130, "Cl170–Si166–N162": 87}, "bonded_neighbours_Å": {"N142": "H145 1.02, H163 1.04, H165 1.10, Si89 1.82", "N162": "H164 1.02, Si166 1.73, Al157 1.89", "H165": "N142 1.10", "Si166": "H168 1.47, H167 1.47, N162 1.73, Cl169 2.13", "Cl170": "none"}, "bader_charges_e": {"N142": -1.61, "N162": -1.9, "H165": 0.55, "Si166": 2.78, "Cl170": -0.77}, "gap_eV": {"r²SCAN+rVV10": 4.17, "HSE06-D3(BJ)": 4.83}, "dipole_e_Å": -0.74}, {"state": "the path's end", "is": "a minimum", "energy_eV": -0.95, "lengths_Å": {"Si166–N162": 1.72, "N162–H165": 1.69, "Si166–Cl170": 3.64, "H165–Cl170": 4.36, "H165–N142": 1.07}, "bonded_neighbours_Å": {"N142": "H145 1.02, H163 1.05, H165 1.07, Si89 1.82", "N162": "H164 1.02, Si166 1.72, Al157 1.89", "H165": "N142 1.07", "Si166": "H167 1.47, H168 1.47, N162 1.72, Cl169 2.09", "Cl170": "none"}, "bader_charges_e": {"N142": -1.6, "N162": -1.92, "H165": 0.54, "Si166": 2.79, "Cl170": -0.79}, "gap_eV": {"r²SCAN+rVV10": 4.13, "HSE06-D3(BJ)": 4.8}, "dipole_e_Å": -0.62}, {"state": "the surface after the step", "is": "a minimum", "lengths_Å": {"Si166–N162": 1.68}, "stiff_vibrations_per_cm": [1518, 2214, 2217, 3527, 3559, 3637], "bonded_neighbours_Å": {"N142": "H163 1.01, H145 1.01, Si89 1.73", "N162": "H164 1.01, Si166 1.68, Al157 1.86", "Si166": "H167 1.48, H168 1.48, N162 1.68, Cl169 2.11"}, "bader_charges_e": {"N142": -1.66, "N162": -1.98, "Si166": 2.8}, "gap_eV": {"r²SCAN+rVV10": 3.85, "HSE06-D3(BJ)": 4.4}, "band_edges_from_the_vacuum_eV": {"r²SCAN+rVV10": {"highest_filled": -4.98, "lowest_empty": -1.13}, "HSE06-D3(BJ)": {"highest_filled": -5.57, "lowest_empty": -1.17}}, "dipole_e_Å": 0.14}, {"state": "the leaving gas", "is": "a molecule of HCl", "lengths_Å": {"H165–Cl170": 1.28}, "stiff_vibrations_per_cm": [2970], "bonded_neighbours_Å": {"H165": "Cl170 1.28", "Cl170": "H165 1.28"}, "bader_charges_e": {"H165": 0.28, "Cl170": -0.28}, "homo_lumo_gap_eV": {"r²SCAN+rVV10": 7.8, "HSE06-D3(BJ)": 8.31}}]}, "structures": {"about": "Positions in Å of the reacting groups and the atoms that hold them, with the vacuum along +z. The slab is periodic in its plane, so two bonded atoms may be printed a cell apart. The minima and saddles are r²SCAN+rVV10's.", "the path's start": "Si89 10.50 0.23 13.00; N142 11.04 1.05 14.44; H145 10.46 1.81 14.78; Al157 11.11 -2.34 14.55; N162 11.00 -1.16 16.13; H163 11.99 1.38 14.37; H164 10.02 -1.15 16.39; H165 11.20 -0.20 15.74; Si166 11.88 -1.60 17.63; H167 12.73 -2.80 17.56; H168 11.87 -0.68 18.77; Cl169 10.10 -2.73 18.36; Cl170 13.72 -0.36 16.80", "the saddle": "Si89 10.48 0.18 12.94; N142 11.14 1.04 14.39; H145 10.55 1.81 14.70; Al157 11.20 -2.30 14.61; N162 11.07 -1.07 16.03; H163 12.06 1.44 14.12; H164 10.09 -0.89 16.22; H165 11.25 0.30 15.20; Si166 11.72 -1.52 17.57; H167 12.62 -2.69 17.53; H168 12.13 -0.43 18.47; Cl169 10.02 -2.32 18.57; Cl170 14.40 -0.67 16.55", "the path's end": "Si89 10.47 0.18 12.93; N142 11.13 1.08 14.36; H145 10.53 1.84 14.66; Al157 11.22 -2.28 14.62; N162 11.10 -1.05 16.05; H163 12.04 1.50 14.05; H164 10.13 -0.78 16.22; H165 11.27 0.38 15.16; Si166 11.78 -1.45 17.58; H167 12.73 -2.57 17.47; H168 12.36 -0.30 18.30; Cl169 10.21 -2.12 18.78; Cl170 15.19 -1.12 16.34"}, "run_times": ["search for the lowest product with the learned potential PET-MAD and D3(BJ), 4 runs (170 to 172 atoms): 489 to 803 s each on 16 vCPUs (AMD EPYC, Intel Xeon).", "first guesses at the step's saddles with the learned potential PET-MAD and D3(BJ), 4 runs (170 to 172 atoms): 481 to 975 s each on 16 vCPUs (AMD EPYC, Intel Xeon).", "relaxations with a learned potential, and not DFT, 5 runs (165 to 170 atoms): 27 to 61 s each on one shared H100.", "checks of the proposed structures with the learned potential PET-MAD and D3(BJ), 5 runs (170 to 172 atoms): 61 to 635 s each on 8 vCPUs (AMD EPYC, Intel Xeon).", "r²SCAN+rVV10 relaxation in VASP, with the learned potential PET-MAD choosing the steps (159 atoms): 1,488 s on 16 vCPUs (AMD EPYC).", "r²SCAN+rVV10 single point in VASP, after a rough start in RPBE, 28 runs (159 to 170 atoms): 253 to 1,743 s each on 32 vCPUs (AMD EPYC, Intel Xeon).", "r²SCAN+rVV10 relaxation of a molecule in VASP, with the learned potential PET-MAD choosing the steps, 4 runs (2 to 13 atoms): 87 to 1,055 s each on 8 vCPUs (AMD EPYC).", "r²SCAN+rVV10 single point of a molecule in VASP, after a rough start in RPBE, 4 runs (2 to 13 atoms): 95 to 161 s each on 8 vCPUs (AMD EPYC).", "r²SCAN+rVV10 relaxation in VASP, with the learned potential PET-MAD choosing the steps, 24 runs (165 to 170 atoms): 333 to 1,842 s each on 32 vCPUs (AMD EPYC, Intel Xeon).", "search for the step's paths with the learned potential PET-MAD and D3(BJ) (170 atoms): 11,145 s on 16 vCPUs (AMD EPYC).", "searches for saddles and their ends with a learned potential, and not DFT, 3 runs (170 atoms): 24 to 400 s each on one shared H100.", "turning groups about their bonds, with no energies: 3 s on 4 vCPUs (AMD EPYC).", "r²SCAN+rVV10 search for saddles and their ends in VASP, with the learned potential PET-MAD choosing the steps (170 atoms): 5,823 s on 32 vCPUs (AMD EPYC).", "rev-vdW-DF2 single point of a molecule in VASP, after a rough start in RPBE, 2 runs (2 to 5 atoms): 32 to 38 s each on 8 vCPUs (AMD EPYC).", "RPBE single point of a molecule in VASP, after a rough start in RPBE, 2 runs (2 to 5 atoms): 18 to 23 s each on 8 vCPUs (AMD EPYC).", "HSE06-D3(BJ) single point of a molecule in VASP, after a rough start in RPBE, 2 runs (2 to 5 atoms): 23 to 33 s each on 8 vCPUs (AMD EPYC).", "rev-vdW-DF2 single point in VASP, after a rough start in RPBE, 5 runs (165 to 170 atoms): 191 to 323 s each on 16 vCPUs (AMD EPYC).", "RPBE single point in VASP, after a rough start in RPBE, 5 runs (165 to 170 atoms): 215 to 295 s each on 16 vCPUs (AMD EPYC, Intel Xeon).", "HSE06-D3(BJ) single point in VASP, after a rough start in RPBE, 5 runs (165 to 170 atoms): 551 to 924 s each on 32 vCPUs (AMD EPYC, Intel Xeon).", "r²SCAN+rVV10 force constants by finite differences in VASP, 5 runs (165 to 170 atoms): 5,031 to 8,941 s each on 32 vCPUs (Intel Xeon).", "r²SCAN+rVV10 force constants by finite differences in VASP, 2 runs (2 to 5 atoms): 298 to 984 s each on 8 vCPUs (AMD EPYC, Intel Xeon)."]}